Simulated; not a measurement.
{"material": "amorphous SiO₂/largely crystalline HfO₂ with an oxide layer of 75% Sn and 25% Nd", "family": "dipole layers between amorphous silica and largely crystalline hafnia", "design": {"dopant": "Sn", "codopant": "Nd", "share": 25}, "added_cations_1e14_per_cm2": {"Nd": 1.81, "Sn": 5.44}, "method": "Learned potentials made this structure. NEP89 quenched the two films, and PET-MAD relaxed them, and then, with every mass set to 25 u, melted the middle of the stack at 5000 K, held it at 3200 K for 4.5 ps, cooled it to 1400 K in 9 ps and then to 100 K, and relaxed it. r²SCAN in our DFT code at 500 eV (PAW, Γ point, dipole correction) then relaxed it for up to 12 steps, towards 0.12 eV/Å. Atoms tagged 0 stayed where the potentials put them, and those tagged 2 moved as one body. The undoped stacks' and crystalline oxides' values were calculated beforehand in our DFT code, with the same PAW files. A threshold shift is the vacuum step of a blank, which is the same stack with a layer of HfO₂, less this stack's. The learned potential is poor for open 4f shells, so it melted La in place of Nd, and only the DFT relaxation tells the two apart. There Nd is trivalent, with its 4f electrons held in the core, so their levels are left out of the gap.", "check_against_measurements": "This method missed its check: for six elements, differences between mean shifts were 0.32 V off, where 0.25 was allowed and predicting no change gives 0.44. That supports a large change's direction, and not its size. The other quantities are unchecked. No measured shift was compared for Nd. No measured shift was compared for Sn.", "limits": "There is no silicon channel, gate metal or fixed charge, and the layer was put at the interface by hand. The potentials have no explicit long-range electrostatics. PET-MAD's energies favour large dipoles more than r²SCAN's do, so it probably exaggerates differences between layers. The slab's free faces can set its gap. The melt's height is fixed by an assumed volume for each oxide, which the added thickness mostly repeats.", "note": "This is one small glass. Its step scatters from glass to glass by 0.6 to 1.2 V, depending on the layer, so only the mean of many is a prediction. A state's shares are as our DFT code divides it among the atoms, and another division would give other shares.", "caution": "Some of these results are doubtful; see the notes after them.", "zero_of_the_shifts": "The blank only adds HfO₂ to HfO₂, which should shift nothing, yet its vacuum step lies 0.26 ± 0.05 V from that of the stack with no layer, for an unknown cause. So the zero of these shifts is unsure by about that much, and those from the blank were mostly more negative than the measured ones. This layer's mean shift is negative from the blank and positive from the stack with no layer, so the calculation doesn't show which way it moves a threshold.", "threshold_shift_of_all_cells_V": {"mean": -0.174, "standard_error": 0.07, "cells": 122, "mean_from_the_stack_with_no_layer": 0.072}, "r2SCAN": {"vacuum_step_hafnia_less_silica_eV": -0.648, "slab_gap_eV": 2.55, "highest_filled_state_shares": {"Si": 0.0, "O": 0.96, "Hf": 0.04, "Sn": 0.0, "Nd": 0.0}, "lowest_empty_state_shares": {"Si": 0.05, "O": 0.6, "Hf": 0.01, "Sn": 0.33, "Nd": 0.01}, "threshold_shift_V": -1.494, "largest_force_left_eV_per_angstrom": 2.418, "dopants": {"Nd": {"effective_coordination_number": 6.02, "oxygen_bond_angstrom": 2.398, "share_of_its_oxygens_on_Si": 0.69, "share_of_its_oxygens_on_Hf": 0.23}, "Sn": {"effective_coordination_number": 4.68, "oxygen_bond_angstrom": 2.03, "share_of_its_oxygens_on_Si": 0.65, "share_of_its_oxygens_on_Hf": 0.27}}, "Si_O_Si_bridges": 37, "oxygens_on_one_Si": 22, "O_O_bonds": 0}, "structure_from_the_learned_potentials": {"cell_angstrom": [10.5, 10.5, 29.0], "elements": "Si Si O O O Si O Si Si O O Si O O Si O O O O O O Si O O Si Si Si Si O O O Si O O O O Si O Si O O O O O Si O O O Si O O Si O Si O O Si O O O Si O Si O O O O O Si O Si O Hf O Hf O O O O O O O O O Hf Hf Hf Hf O O O O O O O Hf Hf Hf O O O O O Hf Hf O O O O Hf O Hf O O O Hf O Hf Hf O Hf O O Hf O O O O Hf Hf Hf O Hf O O O O O Hf O Hf O O O Sn Nd Sn O Sn O Sn O O O O Sn O Sn O O O O O O O Nd O", "tags": "11010011101110000100101101000010011000100000001101111100010111110011101111111111112121212122211211222122222122221212212212121221212111212111122211111111111111111111111", "positions_angstrom": [[2.733, 1.491, 16.33], [5.721, 7.523, 9.381], [6.332, 1.3, 5.06], [5.409, 5.702, 16.2], [5.314, 8.679, 8.267], [4.929, 1.329, 5.914], [9.828, 0.256, 13.84], [8.593, 4.27, 10.297], [10.116, 5.231, 16.321], [9.841, 3.925, 6.787], [8.652, 2.926, 11.199], [8.378, 10.43, 13.141], [2.472, 8.537, 16.291], [1.359, 10.039, 5.307], [8.41, 9.022, 7.254], [3.289, 8.158, 5.487], [5.456, 6.79, 6.283], [7.544, 5.28, 11.002], [3.045, 9.826, 7.5], [9.927, 9.384, 6.825], [4.455, 6.592, 9.876], [8.284, 3.799, 7.249], [10.08, 4.893, 10.24], [10.185, 8.111, 13.599], [10.483, 0.13, 5.952], [9.829, 7.082, 12.369], [7.74, 1.018, 5.834], [6.879, 6.454, 6.978], [4.402, 2.863, 5.994], [0.426, 1.409, 6.822], [3.602, 0.768, 15.118], [3.821, 6.833, 6.266], [3.861, 0.31, 5.223], [7.37, 3.963, 13.269], [8.22, 1.376, 15.753], [8.003, 7.577, 6.649], [0.567, 2.962, 7.213], [3.082, 6.84, 7.744], [0.958, 4.088, 9.942], [7.867, 2.301, 6.821], [8.279, 9.181, 8.846], [9.19, 0.723, 5.081], [6.716, 6.516, 8.597], [3.444, 5.372, 5.639], [4.472, 10.071, 8.273], [1.948, 3.514, 6.639], [6.144, 3.139, 16.28], [4.243, 10.424, 9.844], [2.856, 9.693, 5.869], [0.667, 6.158, 12.262], [9.822, 3.049, 13.581], [3.401, 5.783, 8.913], [6.636, 8.162, 10.58], [7.023, 1.829, 16.701], [8.104, 3.951, 8.84], [0.556, 2.949, 8.831], [3.469, 4.04, 6.589], [1.98, 1.132, 12.706], [7.447, 10.14, 6.616], [7.575, 9.336, 14.137], [8.43, 2.799, 12.788], [8.915, 6.246, 15.941], [7.244, 5.48, 12.578], [2.064, 5.244, 9.638], [3.98, 4.497, 8.094], [5.157, 0.792, 7.447], [5.824, 5.92, 13.073], [8.366, 9.917, 11.582], [2.502, 2.575, 12.244], [7.414, 4.981, 6.553], [8.165, 8.758, 10.445], [9.339, 7.687, 10.942], [7.512, 6.414, 19.774], [9.363, 0.09, 20.105], [7.488, 1.115, 19.876], [3.566, 5.611, 17.857], [9.271, 7.828, 20.242], [7.66, 2.27, 18.157], [9.563, 3.675, 16.359], [0.516, 10.392, 18.242], [5.593, 5.467, 19.666], [9.162, 2.584, 20.262], [2.301, 9.559, 23.931], [5.86, 7.911, 20.2], [2.299, 2.875, 22.406], [2.3, 3.864, 18.45], [5.798, 8.124, 22.412], [9.385, 9.138, 18.552], [4.049, 6.72, 21.926], [5.88, 2.425, 20.363], [9.3, 9.555, 23.936], [7.548, 9.242, 22.119], [2.298, 1.499, 23.878], [9.321, 5.29, 20.019], [2.7, 3.759, 13.407], [4.051, 0.209, 23.503], [2.18, 9.24, 18.433], [9.218, 3.77, 18.639], [2.299, 6.749, 23.881], [0.549, 9.242, 22.116], [0.552, 6.721, 21.925], [7.582, 7.692, 18.231], [0.549, 3.992, 22.113], [5.799, 2.876, 22.406], [7.55, 0.208, 23.504], [2.297, 4.307, 23.932], [7.548, 6.722, 21.925], [2.181, 5.345, 19.896], [4.048, 1.471, 21.922], [7.55, 5.459, 23.505], [0.552, 1.47, 21.92], [9.299, 2.874, 22.406], [7.544, 4.906, 18.26], [5.8, 4.303, 23.935], [5.518, 0.056, 19.546], [4.049, 5.459, 23.507], [7.55, 1.47, 21.921], [6.024, 9.005, 18.335], [0.55, 5.458, 23.504], [9.3, 6.746, 23.879], [0.611, 1.192, 19.823], [4.05, 3.993, 22.118], [2.288, 7.912, 20.246], [9.299, 8.124, 22.41], [2.389, 0.085, 20.014], [4.052, 9.245, 22.114], [9.299, 1.494, 23.874], [0.214, 5.258, 17.88], [2.3, 8.125, 22.409], [4.07, 1.46, 19.776], [0.55, 0.209, 23.502], [4.072, 8.112, 18.327], [3.911, 6.633, 19.791], [4.214, 3.145, 18.574], [5.799, 9.553, 23.94], [3.408, 6.221, 14.52], [9.3, 4.305, 23.933], [2.311, 2.654, 20.222], [5.579, 4.503, 17.832], [3.115, 0.705, 17.715], [0.487, 6.516, 19.809], [5.8, 1.493, 23.873], [7.55, 3.993, 22.116], [5.796, 6.744, 23.881], [3.886, 7.105, 16.334], [5.012, 4.244, 14.382], [9.984, 1.939, 15.212], [9.502, 9.155, 16.482], [8.804, 8.036, 15.125], [0.852, 5.44, 15.349], [5.343, 10.173, 14.969], [8.512, 6.394, 13.102], [1.184, 1.131, 15.764], [5.423, 10.447, 13.059], [2.743, 3.101, 16.469], [1.799, 5.492, 13.696], [7.655, 10.189, 18.387], [3.873, 0.161, 11.786], [4.007, 2.22, 11.732], [2.931, 9.116, 12.529], [5.419, 8.544, 16.127], [5.996, 0.555, 16.64], [7.683, 1.406, 13.095], [0.611, 7.877, 18.371], [1.484, 3.285, 11.219], [1.579, 9.704, 14.185], [0.548, 2.719, 18.441]]}, "structure_after_r2SCAN": {"cell_angstrom": [10.5, 10.5, 29.0], "elements": "Si Si O O O Si O Si Si O O Si O O Si O O O O O O Si O O Si Si Si Si O O O Si O O O O Si O Si O O O O O Si O O O Si O O Si O Si O O Si O O O Si O Si O O O O O Si O Si O Hf O Hf O O O O O O O O O Hf Hf Hf Hf O O O O O O O Hf Hf Hf O O O O O Hf Hf O O O O Hf O Hf O O O Hf O Hf Hf O Hf O O Hf O O O O Hf Hf Hf O Hf O O O O O Hf O Hf O O O Sn Nd Sn O Sn O Sn O O O O Sn O Sn O O O O O O O Nd O", "tags": "11010011101110000100101101000010011000100000001101111100010111110011101111111111112121212122211211222122222122221212212212121221212111212111122211111111111111111111111", "positions_angstrom": [[2.02, 1.524, 16.262], [5.713, 7.525, 9.376], [6.332, 1.3, 5.06], [4.71, 5.796, 16.093], [5.314, 8.679, 8.267], [4.929, 1.329, 5.914], [9.423, 0.338, 13.805], [8.607, 4.512, 10.215], [9.471, 5.263, 16.213], [9.841, 3.925, 6.787], [8.811, 3.268, 11.214], [8.047, 10.586, 12.956], [1.716, 8.591, 16.073], [1.359, 10.039, 5.307], [8.41, 9.022, 7.254], [3.289, 8.158, 5.487], [5.456, 6.79, 6.283], [7.538, 5.497, 10.925], [3.045, 9.826, 7.5], [9.927, 9.384, 6.825], [4.458, 6.589, 9.869], [8.284, 3.799, 7.249], [10.046, 5.171, 9.87], [9.999, 8.171, 13.617], [10.483, 0.13, 5.952], [9.587, 7.166, 12.406], [7.74, 1.018, 5.834], [6.879, 6.454, 6.978], [4.402, 2.863, 5.994], [0.426, 1.409, 6.822], [2.86, 0.808, 15.051], [3.821, 6.833, 6.266], [3.861, 0.31, 5.223], [7.193, 4.161, 13.143], [7.501, 1.483, 15.486], [8.003, 7.577, 6.649], [0.567, 2.962, 7.213], [3.082, 6.84, 7.744], [0.851, 4.194, 9.869], [7.867, 2.301, 6.821], [8.279, 9.181, 8.846], [9.19, 0.723, 5.081], [6.716, 6.516, 8.597], [3.444, 5.372, 5.639], [4.472, 10.071, 8.273], [1.948, 3.514, 6.639], [5.415, 3.216, 16.04], [4.219, 10.386, 9.854], [2.856, 9.693, 5.869], [0.18, 5.985, 12.324], [9.606, 3.15, 13.693], [3.408, 5.779, 8.914], [6.588, 8.195, 10.575], [6.28, 1.886, 16.448], [8.104, 3.951, 8.84], [0.556, 2.949, 8.831], [3.469, 4.04, 6.589], [1.718, 1.072, 12.408], [7.447, 10.14, 6.616], [7.211, 9.379, 13.719], [8.307, 3.022, 12.714], [8.394, 6.368, 15.781], [7.002, 5.652, 12.445], [2.108, 5.208, 9.668], [3.98, 4.497, 8.094], [5.157, 0.792, 7.447], [5.532, 6.047, 12.798], [8.228, 10.117, 11.394], [2.148, 2.586, 12.08], [7.414, 4.981, 6.553], [8.092, 8.839, 10.423], [9.268, 7.821, 10.969], [6.693, 6.429, 19.596], [8.536, 0.127, 19.918], [6.652, 1.154, 19.682], [2.76, 5.634, 17.653], [8.457, 7.855, 20.057], [6.899, 2.271, 17.926], [8.802, 3.752, 16.241], [-0.286, 10.404, 18.076], [4.762, 5.506, 19.47], [8.313, 2.62, 20.079], [1.464, 9.58, 23.744], [5.025, 7.939, 20.017], [1.461, 2.895, 22.218], [1.459, 3.897, 18.295], [4.961, 8.144, 22.224], [8.556, 9.173, 18.389], [3.212, 6.741, 21.738], [5.062, 2.47, 20.15], [8.463, 9.576, 23.748], [6.711, 9.263, 21.931], [1.461, 1.519, 23.69], [8.511, 5.329, 19.84], [2.426, 3.605, 13.384], [3.214, 0.23, 23.315], [1.364, 9.26, 18.276], [8.395, 3.802, 18.484], [1.462, 6.77, 23.693], [-0.288, 9.263, 21.928], [-0.285, 6.742, 21.737], [6.762, 7.701, 18.066], [-0.288, 4.013, 21.925], [4.962, 2.896, 22.218], [6.713, 0.229, 23.316], [1.459, 4.328, 23.744], [6.71, 6.743, 21.737], [1.383, 5.382, 19.74], [3.211, 1.492, 21.734], [6.712, 5.479, 23.317], [-0.286, 1.491, 21.732], [8.462, 2.895, 22.218], [6.719, 4.904, 18.119], [4.963, 4.324, 23.747], [4.689, 0.08, 19.371], [3.211, 5.479, 23.319], [6.713, 1.491, 21.733], [5.208, 9.017, 18.176], [-0.287, 5.479, 23.316], [8.462, 6.766, 23.691], [-0.21, 1.202, 19.652], [3.212, 4.014, 21.93], [1.458, 7.944, 20.043], [8.462, 8.145, 22.222], [1.555, 0.096, 19.857], [3.215, 9.266, 21.927], [8.462, 1.515, 23.686], [-0.5, 5.256, 17.787], [1.463, 8.146, 22.221], [3.252, 1.483, 19.588], [-0.287, 0.23, 23.314], [3.254, 8.124, 18.133], [3.086, 6.649, 19.611], [3.381, 3.175, 18.388], [4.961, 9.573, 23.752], [2.802, 6.155, 14.352], [8.463, 4.326, 23.745], [1.477, 2.675, 20.03], [4.754, 4.511, 17.671], [2.41, 0.732, 17.629], [-0.321, 6.552, 19.629], [4.963, 1.514, 23.685], [6.713, 4.014, 21.928], [4.959, 6.765, 23.693], [3.128, 7.142, 16.159], [4.64, 4.537, 14.193], [9.356, 1.948, 15.277], [8.599, 9.287, 16.333], [8.318, 8.133, 14.874], [0.314, 5.371, 15.369], [4.548, 10.182, 14.766], [8.126, 6.7, 13.076], [0.515, 1.033, 15.738], [5.186, 11.412, 13.167], [1.876, 3.121, 16.342], [1.241, 5.143, 13.728], [6.817, 10.201, 18.247], [3.771, 0.372, 11.729], [3.56, 2.387, 11.3], [3.289, 9.366, 13.059], [4.647, 8.592, 15.961], [5.269, 0.619, 16.395], [7.538, 1.624, 12.781], [-0.21, 7.891, 18.16], [1.031, 3.496, 11.323], [1.16, 9.906, 14.088], [-0.288, 2.706, 18.247]]}, "notes_on_the_results": {"known_limit": "Where our DFT code holds a lanthanide's 4f shell in the core, it uses pslibrary's PAW files with an added f projector. That projector was set by agreement with VASP, so a repeat in VASP isn't wholly independent. "}, "run_times": ["melt and quench of 2 cells with the learned potential PET-MAD, 64 runs (167 atoms): 2,183 to 5,127 s each on 4 vCPUs (AMD EPYC, Intel Xeon).", "r²SCAN relaxation in our DFT code, 128 runs (167 atoms): 126 to 1,354 s each on 16 vCPUs (AMD EPYC, Intel Xeon).", "HSE06 single point in our DFT code, 3 runs (167 atoms): 932 to 1,155 s each on 16 vCPUs (Intel Xeon)."]}